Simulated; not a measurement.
{"formula": "YVO4", "space_group": "I4_1/a", "property": "point defect", "of": {"defect": "O vacancy"}, "method": {"name": "DD-RSH-CAM supercell at one k-point, with the atoms held where r²SCAN left them after a search in PBEsol, and corrected for its size", "program": "VASP 6.6.1, with our DFT code for the band gap and the permittivities, and pydefect 0.10.1 for the correction", "known_error": "Seven anion vacancies' levels were 0.2 eV from measured ones on average."}, "notes": ["Charges from +2 to 0 were calculated, in a supercell of 60 atoms whose images lie 9.7 Å apart. There, at one mean-value k-point, away from Γ, VASP relaxed six defect structures with PBEsol, and then, with r²SCAN, the best at each charge that the defect held. A relaxation stops, often at its first step in the second functional, once it is predicted to gain under 4 meV more in the first or 8 meV in the second, and that gain is counted. One that runs out of steps may have up to 50 meV left. The size correction (after Kumagai and Oba) uses a static permittivity of 12.0 to 17.4 by axis.", "VASP then ran DD-RSH-CAM on three of the defect's structures and on the perfect cell, with the atoms held. Those are the states that were stable in r²SCAN or might become so, and the hybrid hasn't tested any other charge. The valence-band top is the perfect cell's highest level, moved by r²SCAN's step from its k-point to the true top, and the gap of 5.7 eV is DD-RSH-CAM's by our DFT code. DD-RSH-CAM's share of exact exchange falls from 100% at short range to 22% at long range, which is the inverse of the crystal's electronic permittivity, and is half way between at 0.3 Å. Where a band edge is made of d levels whose shell isn't full, DD-RSH-CAM's gap can be far too wide: by 1 to 3 eV in the monoxides from MnO to NiO (Liu et al., 2020, J. Phys.: Condens. Matter 32, 015502). In our tests it is 0.7 eV too wide in TiO₂, whose shell is empty, and in LiCoO₂, whose cobalt has no moment, it is 6.5 eV where HSE06 gives 4.2.", "The remaining notes are on the crystal's structure and ground state.", "A real form can lie above another if it is made at high pressure or temperature. DFT can also misrank two forms, as r²SCAN puts rutile above anatase, and hcp Co above bcc.", "In our tests on thirteen oxides of pentavalent V, the gap in r²SCAN was from 13% narrower than the measured one to 30% wider, and more often wider."], "caution": "Some of these results are doubtful; see the notes after them.", "values": {"host_band_gap_eV": 5.71, "stable_charges": null, "transition_levels": [{"charges": "+2/+1", "above_valence_band_eV": null, "below_conduction_band_eV": null}, {"charges": "+1/0", "above_valence_band_eV": null, "below_conduction_band_eV": null}]}, "structure": {"origin_choice": 2, "cell": {"a": 5.028, "c": 11.203}, "sites": [["Y", "4a", 0, 0.25, 0.125], ["V", "4b", 0, 0.25, 0.625], ["O", "16f", 0.1446, 0.0034, 0.2946]], "relaxed_in": "r²SCAN", "starting_structure": "a calculated one from the Materials Project"}, "ground_state": {"method": "r²SCAN", "program": "our DFT code", "energy_above_hull_meV_per_atom": 24, "magnetic_order": "none"}, "notes_on_the_results": {"notes": ["The study in r²SCAN has these doubts. A separate search, for the crystal's doping limits, found this defect lower, with a formation energy at the valence-band top of −1.71 eV at a charge of +1. So which charges are stable isn't settled, nor is any level or energy that this undercuts. The hybrid ran only on its structures, so a level beside a charge of +2, +1 and 0 isn't settled here either.", "As the Fermi level rises through the gap, the defect's charge seems to go from +2 to +1, then 0. (+2/+1) isn't settled, and came out 3.36 eV above the valence-band top and 2.36 eV below the conduction-band bottom. (+1/0) isn't settled, and came out 4.60 eV above the valence-band top and 1.11 eV below the conduction-band bottom. No negative state was found to be stable in the gap.", "Counting from the valence-band top, the study from r²SCAN's energies, in HSE06's gap of 4.4 eV, has (+2/+1) at 3.09 eV; (+1/0) at 3.78 eV. That puts (+2/+1) 1.31 eV and (+1/0) 0.62 eV below HSE06's conduction-band bottom. Not all of that study's levels are settled.", "At a charge of +2, its nearest V (at first 1.72 Å away) moves about 0.9 Å outwards. At a charge of +1, with one unpaired electron and 85% of the atoms' spin on one V, its nearest V (at first 1.72 Å away) moves about 0.1 Å outwards. At a charge of 0, its nearest V (at first 1.72 Å away) moves about 0.05 Å outwards.", "At a charge of 0, DD-RSH-CAM leaves a force of 2.4 eV/Å, net of any in the perfect cell, on an atom, so that state might gain up to some tenths of an eV by relaxing.", "No run was made at a negative charge, since the search stops where PBEsol shows no level of the defect's own for more electrons, so such a state isn't ruled out.", "The remaining notes are on the crystal's structure and ground state.", "The crystal lies 24 meV per atom above another structure of this formula, a measured one (COD 9009764) in space group I4_1/amd."]}, "run_times": {"this_property": ["Our DFT code, r²SCAN DFPT permittivity and Born charges with their ground state (12 atoms, 75 k-points, further k-points of its own for the field's response): 6 s on 16 vCPUs (AMD EPYC).", "Our DFT code, RPA@r²SCAN dielectric matrix at one q-point with its ground state (12 atoms, 9 k-points, 1,271 empty bands, 150 eV screening cutoff): 18 s on 16 vCPUs (AMD EPYC).", "Our DFT code, DD-RSH-CAM single point (12 atoms, 32 k-points): 17 s on 16 vCPUs (AMD EPYC).", "Our DFT code, DD-RSH-CAM's screened stand-in single point with band energies (12 atoms, 32 k-points, bands at 2 k-points): 28 s on 16 vCPUs (AMD EPYC).", "Our DFT code, r²SCAN single point (12 atoms, 75 k-points): 4 s on 4 vCPUs (Intel Xeon 6975P-C).", "Our DFT code, HSE06 single point with band energies (12 atoms, 32 k-points, bands at 2 k-points): 19 s on 16 vCPUs (Intel Xeon).", "Our DFT code, r²SCAN single point with band energies (12 atoms, 128 k-points, bands at 4 k-points): 6 s on 4 vCPUs (AMD EPYC).", "Our DFT code, r²SCAN DFPT Γ-point phonons, permittivity and Born charges with their ground state (12 atoms, 75 k-points, further k-points of its own for the field's response): 27 s on 4 vCPUs (Intel Xeon 6975P-C).", "pydefect, finite-size charge corrections, 8 runs: 2 to 3 s each on 4 vCPUs (AMD EPYC), summing to 17 s.", "Its runs, timed or not, include those on the perfect crystal, and the semilocal search for the defect's structures."]}}